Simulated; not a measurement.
{"material": "amorphous Ge₄₁As₂₅Se₃₄", "nominal_atomic_percent": {"As": 25.0, "Ge": 41.0, "Se": 34.0}, "how_its_cells_were_made": "A learned potential (a NEP) cooled 6 melts of about 100 atoms (starting temperature 1200 K) at 0.7 K/ps, under 0.3 GPa, and another, PET-MAD, annealed them. VASP, in r²SCAN+rVV10 without spin, then relaxed each glass's atoms and volume at 0 K. The melts were cooled under a load, which was chosen to bring six trial glasses near their measured densities. So fast a quench leaves more disorder than a real glass has, and the composition may really crystallise or unmix.", "cell": "Number 6 of 6. One cell's values scatter about the glass's.", "atoms_in_the_cell": {"As": 26, "Ge": 42, "Se": 35}, "structure": {"method": "A learned potential's quench, last relaxed in r²SCAN+rVV10 by our DFT code.", "cubic_cell_side_angstrom": 13.906, "positions_angstrom": {"As": [[10.45, 4.14, 9.81], [2.63, 0.1, 10.42], [2.47, 13.48, 4.48], [8.14, 12.91, 3.5], [8.9, 7.18, 6.93], [13.51, 1.89, 5.33], [5.22, 1.65, 2.14], [1.07, 0.82, 1.8], [6.62, 7.48, 3.4], [0.55, 4.47, 7.8], [8.32, 9.29, 11.47], [9.15, 2.41, 1.03], [3.77, 6.27, 8.58], [11.09, 13.2, 0.93], [1.96, 1.35, 8.35], [7.39, 5.35, 7.49], [5.32, 6.5, 6.7], [7.32, 7.57, 1.05], [7.56, 5.8, 9.93], [12.18, 7.28, 5.91], [9.62, 10.3, 13.31], [12.89, 4.24, 5.85], [6.39, 13.06, 10.25], [10.84, 1.24, 2.32], [12.97, 4.79, 12.0], [5.86, 9.4, 8.71]], "Ge": [[3.31, 10.31, 7.98], [1.92, 9.37, 4.4], [7.44, 9.22, 6.79], [9.65, 1.85, 9.49], [7.45, 0.67, 1.73], [2.52, 13.32, 6.9], [11.78, 6.95, 11.82], [4.88, 11.87, 11.75], [7.59, 10.91, 9.74], [9.57, 0.78, 4.41], [11.45, 11.32, 2.75], [9.87, 8.21, 1.09], [8.27, 3.85, 2.8], [11.17, 1.49, 6.13], [5.55, 7.27, 9.93], [4.16, 3.98, 9.33], [11.87, 10.52, 12.28], [3.67, 1.45, 12.37], [5.96, 3.98, 1.9], [4.47, 12.03, 3.65], [6.97, 9.87, 4.32], [2.85, 11.47, 10.4], [2.53, 6.48, 2.34], [4.8, 5.79, 3.14], [0.7, 4.19, 13.82], [0.76, 11.67, 4.78], [13.74, 12.22, 12.6], [0.87, 5.69, 4.09], [0.5, 0.5, 11.58], [0.31, 6.9, 7.34], [6.08, 9.78, 12.49], [12.92, 3.84, 9.73], [6.06, 2.38, 12.29], [13.52, 12.93, 0.98], [13.17, 2.14, 2.81], [10.58, 3.86, 12.42], [8.74, 6.99, 4.5], [7.53, 0.32, 12.07], [6.43, 3.6, 10.18], [1.4, 1.84, 13.48], [12.36, 9.12, 8.92], [5.52, 1.68, 4.69]], "Se": [[4.15, 13.25, 13.58], [4.54, 12.46, 7.78], [2.62, 5.58, 0.12], [4.63, 7.91, 12.01], [10.55, 0.18, 7.99], [4.0, 2.3, 7.62], [9.83, 0.65, 11.57], [12.9, 1.45, 10.02], [10.6, 3.75, 6.57], [7.42, 2.01, 8.66], [10.99, 7.3, 9.59], [0.82, 11.67, 7.27], [7.71, 12.88, 0.1], [7.95, 2.59, 4.88], [0.69, 8.32, 9.2], [6.34, 13.19, 5.1], [4.12, 10.09, 5.22], [13.22, 7.62, 3.78], [13.23, 8.56, 12.68], [9.8, 6.29, 12.92], [6.23, 9.72, 0.95], [4.59, 4.68, 5.26], [12.42, 12.6, 4.66], [11.89, 9.56, 6.64], [2.52, 8.84, 2.13], [11.8, 11.13, 9.94], [13.8, 10.79, 1.94], [9.99, 5.44, 3.16], [13.14, 4.38, 1.84], [9.42, 9.18, 3.81], [8.74, 11.07, 7.66], [2.16, 7.27, 5.77], [1.67, 10.76, 12.42], [2.52, 3.69, 10.93], [6.48, 4.4, 13.52]]}}, "density": {"method": "The volume that VASP's r²SCAN+rVV10 gave after the learned potential's quench.", "known_error": "It was about 4% under the measured density in 32 chalcogenide glasses and films.", "g_per_cm3": 4.79}, "thermal_conductivity": {"method": "Calculated by the harmonic theory of Allen and Feldman, in r²SCAN+rVV10 without spin, by our plane-wave PAW DFT code. That relaxed the cell's atoms again at its volume, to 0.003 eV/Å, and found its force constants by perturbation theory, at 300 eV and Γ. They were interpolated to 4×4×4 wavevectors, with the long-ranged forces of the Born charges. A mode's diffusivity sums its couplings to the others by the heat flux, and we gave that sum's delta function a Gaussian's standard deviation of 0.44 meV, which is four spacings of the lower half of the modes. The modes have Bose–Einstein statistics, and the structure is frozen at every temperature. Anharmonicity, the long free paths of sound waves, any electrons' heat and a film's interfaces are left out.", "known_error": "It usually reads low, and it failed its check on changes. For about 35 chalcogenide glasses and films at room temperature, it gave a median of about 0.75 of the measured value, and 0.6 to 1.15 for eight in ten. Most bulk selenides read about 0.7, as did Ge₂Sb₂Te₅, the best-measured film, while one laboratory's films and two Te-rich glasses mostly read high. It followed the changes among bulk Ge–Ga–Se glasses, but among like tellurides it did worse than assuming none. Other temperatures are unchecked, and many such glasses soften or crystallise below 600 K.", "at_300_k_w_per_m_k": 0.2, "along_x_y_and_z_at_300_k_w_per_m_k": [0.177, 0.198, 0.226], "by_temperature_w_per_m_k": {"100 K": 0.176, "150 K": 0.19, "200 K": 0.196, "250 K": 0.199, "300 K": 0.2, "400 K": 0.202, "500 K": 0.203, "600 K": 0.204}}, "dielectric_response": {"method": "Perturbation theory in r²SCAN+rVV10 by our DFT code, on one shifted k-point, with the ions' part from the harmonic modes at Γ. One soft mode can dominate that part in a cell.", "known_error": "These weren't checked against measurements, and defect levels in a quenched cell's gap can inflate them. In 99 chalcogenide cells the electronic constant was a median 6% above that of a method in VASP, and the static one 9%. In this cell, the program warned that the k-points may be too few for this response.", "electronic_dielectric_constant": 12.2, "static_dielectric_constant": 19.8, "mean_born_charges_e": {"As": -0.36, "Ge": 1.73, "Se": -1.81}}, "run_times": ["r²SCAN+rVV10 relaxation, perturbation theory with a field and Allen–Feldman sums in our DFT code (103 atoms): 1,115 s on 16 vCPUs (AMD EPYC)."]}